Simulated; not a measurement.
{"formula": "Pb2MgPuO6", "space_group": "P2_1/c", "property": "magnetic ground state among collinear orders", "method": {"name": "r²SCAN+U (U = 1 eV on Pu)", "program": "dft", "known_error": "Our tests don't give its error for the magnetic order of a compound of Np or Pu, and it can choose the wrong order, or give one to a crystal that really has none."}, "notes": ["The moments are spins alone, and a site's is that within a sphere whose radius is about 0.4 of its atom's shortest bond.", "A label such as O2 counts that element's sites, in the structure's order.", "The values with spin–orbit coupling rest on a further run, with no atom moved and the spins started along c. All the others leave it out. A small change in an actinide's spin doesn't show that the coupling matters little.", "The moments on plutonium are the spins alone, without the orbital moment, which opposes the spin and is usually as large or larger. The real moments on plutonium, and their order, may be quite different, or they may vanish."], "caution": "Some of these results are doubtful; see the notes after them.", "values": {"magnetic_order": "ferromagnetic", "kind_of_order_is_decided_in_this_method": false, "net_moment_μB_per_formula_unit": 2.0, "magnetisation_T": 0.17, "site_moments_μB": {"Pu": 2.04, "O2": -0.09, "O3": -0.12}, "with_spin_orbit": {"sizes_of_spin_moments_μB": {"Pu": 1.84}, "net_spin_moment_μB_per_formula_unit": 1.88}, "without_it_on_the_same_k_points": {"sizes_of_spin_moments_μB": {"Pu": 2.04}, "net_spin_moment_μB_per_formula_unit": 2.0}, "list_of_orders": [{"order": "parallel spins", "energy_meV_per_magnetic_atom": 0}, {"order": "spins opposed in none of the Pu–Pu pairs at 5.73 Å, none at 5.76 Å and half at 5.84 Å", "energy_meV_per_magnetic_atom": 0.4}, {"order": "spins opposed in none of the Pu–Pu pairs at 5.73 Å, all at 5.76 Å and none at 5.84 Å", "energy_meV_per_magnetic_atom": 0.4}, {"order": "spins opposed in none of the Pu–Pu pairs at 5.73 Å, none at 5.76 Å and all at 5.84 Å", "energy_meV_per_magnetic_atom": 0.8}, {"order": "spins opposed in all of the Pu–Pu pairs at 5.73 Å, none at 5.76 Å and half at 5.84 Å", "energy_meV_per_magnetic_atom": 1.4}]}, "structure": {"cell": {"a": 5.759, "b": 5.735, "c": 10.179, "beta": 123.17}, "sites": [["Pb", "4e", 0.2112, 0.0427, 0.7375], ["Mg", "2a", 0, 0, 0], ["Pu", "2d", 0.5, 0, 0.5], ["O", "4e", 0.1829, 0.025, 0.2444], ["O", "4e", 0.2135, 0.6953, 0.0133], ["O", "4e", 0.3254, 0.2213, 0.0223]], "relaxed_in": "r²SCAN+U (U = 1 eV on Pu)", "starting_structure": "a calculated one from the Alexandria database"}, "ground_state": {"method": "r²SCAN+U", "program": "dft", "energy_above_hull_meV_per_atom": 136}, "notes_on_the_results": {"notes": ["By their coarse meshes of k-points, the list's energies can be several meV off.", "The magnetic order is undecided, since the lowest states are too close to rank with confidence. One of them has opposed spins and no net moment, and the values are for another.", "This is the lowest state found from ten collinear starts. The list's distances and energies, per Pu, are from rougher runs with fewer k-points, on the structure relaxed from parallel spins. With the full k-points, and relaxed only where that promised a gain, the best other state of short period (spins opposed in none of the pairs at 5.73 Å, all at 5.76 Å and none at 5.84 Å) lies 0.5 meV per Pu higher. An order that turns over less often, as with two layers up and two down, or unevenly, as with one spin in four, lies closer to parallel spins, at +0.4 meV per Pu with the full k-points, but isn't counted as the best other state. In the rougher runs, an opposed order at +0.8 meV per Pu has a gap in r²SCAN+U that is 0.13 eV wider than parallel spins'. The list leaves out further states, from +0.8 up.", "The electrons with a U may settle in several states, and this is the lowest that a search found in this cell."]}}